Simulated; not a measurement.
{"molecule": "RhBr", "what": "The cross section and rate for the ionisation of rhodium monobromide by electrons, with its polarisability, in the gas", "formula": "BrRh", "about": "Each species is calculated as one molecule in vacuum, in its lowest form found. Molecules are chosen to fill series, and some have never been made.", "series": ["The ions of MBr, in the gas", "The ions of RhX, in the gas", "The ions of RhClₙBr, in the gas", "The ions of RhBrₙ, in the gas", "The ions of RhBr(CO)ₙ, in the gas"], "method": {"structure": "The lowest form found of the neutral, a triplet, from starts that the learned potential OrbMol-v2 proposed. It was relaxed in ωB97X-D3(BJ), in PySCF.", "cross_section": "The binary-encounter-Bethe (BEB) model of Kim and Rudd (Phys. Rev. A 50, 3954), a formula with no fitted constant, on the binding and kinetic energies of Hartree–Fock orbitals from PySCF 2.15.1. Those are in def2-TZVP. The level with the largest share (92%) of the orbital that ωB97X-D3(BJ)'s ion lacks is moved to ωB97M-V's vertical ionisation energy, as is any that lies above that, and the others keep Hartree–Fock's energies, which are often too deep. The rates depend strongly on those levels, so they're rougher than the peak. It's the total over all the ions that a collision gives, but leaves out excitation followed by autoionisation. Orbitals of like energies are listed together. Atoms beyond Ne have that basis uncontracted, and SBKJC core potentials, after Huo and Kim (Chem. Phys. Lett. 319, 576). Ionisation from those cores is left out.", "on_G₀W₀'s_levels": "The same sum, on ωB97X-D3(BJ)'s orbitals in that basis, with their binding energies from PySCF's G₀W₀ (density-fitted, by analytic continuation), and with no level moved. Each estimates a band of the photoelectron spectrum, without spin–orbit coupling, though beyond about 20 eV a real band often breaks up into satellites. Levels that DFT puts deeper than 40 eV only keep DFT's energies, and are marked so. A level's make-up is Löwdin's, in the free atoms' orbitals. Each spin has levels of its own, which only roughly stand for the ion's multiplets.", "dipole_and_polarisability": "ωB97M-V without its VV10 term, in PySCF, with all electrons in x2c-TZVPPall and diffuse functions. The polarisability is the electronic part alone, from the dipole in small static fields."}, "checks_against_measurements": ["On 1 measured peak cross section of a transition metal's compound, BEB on Hartree–Fock's levels is off by 0.30 Å² (2.0%), but that is too few to judge. BEB on G₀W₀'s levels is off by 9.7%.", "The rates, and the cross sections away from the peak, aren't checked.", "On 23 measured first photoelectron bands of transition metals' compounds (mostly closed shells), G₀W₀ is off by a mean of 0.25 eV (2.6%) and at most 0.7 eV, which passes the limit of 5% that was set beforehand. Their deeper levels aren't checked.", "On 16 measured polarisabilities (of hydrides, halides, three metallocenes and OsO4), ωB97M-V is off by a mean of 0.31 Å³ (3.6%), which passes the limit of 6% that was set beforehand, as do its trends. It had no case like this one, so this counts as unchecked."], "vertical_ionisation_energy_eV": {"ωB97M-V": 8.8, "PBE0-D3(BJ)": 8.69, "r²SCAN-D4": 8.59, "B2GP-PLYP-D3(BJ)": 8.83, "CCSD(T)": 8.78}, "Hartree–Fock_orbitals_[binding_eV,kinetic_eV,electrons]": [[9.3, 29.2, 2, "moved to the ionisation energy"], [9.4, 24.0, 2], [9.8, 26.0, 1], [11.1, 20.7, 1], [11.7, 74.8, 1], [12.2, 62.1, 2], [13.0, 75.3, 1], [13.3, 69.0, 2], [14.1, 76.7, 1], [14.2, 65.4, 1], [25.8, 13.8, 2], [62.4, 65.1, 3], [66.6, 64.7, 3], [100.1, 43.2, 1], [103.5, 42.9, 1]], "BEB_cross_section_Å²": {"10 eV": 0.345, "12 eV": 1.32, "15 eV": 3.06, "20 eV": 5.51, "30 eV": 8.27, "50 eV": 10.1, "70 eV": 10.3, "100 eV": 9.79, "200 eV": 7.66, "500 eV": 4.49, "1000 eV": 2.72}, "its_peak": {"eV": 64, "Å²": 10.3}, "BEB_rate_coefficient_for_Maxwellian_electrons_m³_per_s": {"kT = 2 eV": {"value": 6.2e-16, "with_the_methods'_highest_and_lowest_ionisation_energies": [6.2e-16, 6.6e-16]}, "kT = 3 eV": {"value": 4.1e-15, "with_the_methods'_highest_and_lowest_ionisation_energies": [4.1e-15, 4.3e-15]}, "kT = 5 eV": {"value": 2.1e-14, "with_the_methods'_highest_and_lowest_ionisation_energies": [2.1e-14, 2.2e-14]}, "kT = 10 eV": {"value": 9e-14, "with_the_methods'_highest_and_lowest_ionisation_energies": [9e-14, 9.2e-14]}}, "on_G₀W₀'s_levels": {"G₀W₀_levels_[binding_eV,kinetic_eV,electrons,make-up]": [[8.8, 40.5, 2, "65% Br 4p, 34% Rh 4d"], [9.1, 33.4, 2, "78% Br 4p, 21% Rh 4d"], [9.6, 36.3, 1, "51% Br 4p, 29% Rh 4d"], [9.9, 73.4, 1, "100% Rh 4d"], [10.7, 49.8, 2, "66% Rh 4d, 34% Br 4p"], [10.9, 25.0, 1, "77% Br 4p"], [11.0, 74.1, 1, "100% Rh 4d"], [11.3, 58.3, 2, "78% Rh 4d, 22% Br 4p"], [11.8, 75.5, 1, "100% Rh 4d"], [12.2, 52.5, 1, "63% Rh 4d, 34% Br 4p"], [22.4, 14.1, 2, "94% Br 4s"], [55.9, 65.4, 3, "100% Rh 4p", "DFT's"], [57.7, 65.2, 3, "100% Rh 4p", "DFT's"], [90.1, 43.7, 2, "100% Rh 4s", "DFT's"]], "BEB_cross_section_Å²": {"10 eV": 0.374, "12 eV": 1.5, "15 eV": 3.54, "20 eV": 6.13, "30 eV": 9.16, "50 eV": 11.2, "70 eV": 11.4, "100 eV": 10.9, "200 eV": 8.57, "500 eV": 5.02, "1000 eV": 3.04}, "its_peak": {"eV": 66, "Å²": 11.5}, "BEB_rate_coefficient_for_Maxwellian_electrons_m³_per_s": {"kT = 2 eV": 7e-16, "kT = 3 eV": 4.6e-15, "kT = 5 eV": 2.4e-14, "kT = 10 eV": 1e-13}, "agreement": "Its first level, at 8.75 eV, is 2% below ωB97M-V's vertical ionisation energy without its spin–orbit shift. Its peak is 11% above that on Hartree–Fock's levels, and its rate at kT = 3 eV is 13% above theirs."}, "in_ωB97M-V": {"dipole_moment_D": 5.43, "mean_polarisability_Å³": 9.38}, "atoms_in_ωB97X-D3(BJ)_Å": "Rh 0.000 0.000 0.000; Br -1.431 -1.853 -0.503", "notes_on_the_results": {"doubts": ["The spin–orbit shift, which is only rough for a transition metal's ions, is 0.16 eV for the vertical ionisation energy."]}, "run_times": ["ωB97X-D3(BJ) relaxations of a neutral species, with its vibrations, and its single points in four functionals and with spin–orbit coupling, and its ions at that structure, its Hartree–Fock orbitals and its dipole in small fields, in PySCF (2 atoms): 488 s on 4 vCPUs (AMD EPYC).", "ωB97X-D3(BJ) single points of a neutral and its cation, with the neutral's Hartree–Fock orbitals and G0W0 levels, in PySCF (2 atoms): 25 s on 4 vCPUs (AMD EPYC)."]}